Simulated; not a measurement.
{"fragment": "SiH3", "formula": "SiH3", "face": "tetragonal WSi₂(112)", "about": "Part of a network of reactions for the thermal atomic layer deposition of WSi2 on itself. The slab was cut from the crystal at rev-vdW-DF2's lattice (a = 3.226, c = 7.858 Å), and is 8.4 Å thick, with its lowest 57% of atoms held and Si outermost. In rev-vdW-DF2 it had the lowest surface energy of 19 endings of 9 low-index faces that aren't polar, each in its smallest cell, at chemical potentials midway between those of the film's equilibria with its two neighbouring solids. In rev-vdW-DF2's tests of this slab with Cl, CO and an adatom, a finer k-mesh than the energies' moved an energy of adsorption by up to 0.005 eV (0.3%), a wider cell (where the site was the same) by 0.04 eV (2.4%), and more held layers by 0.09 eV (5.5%), where the percentages are of those energies' mean size. Its outer atoms shift off their symmetric places, in patterns that lie within 0.02 eV a cell of one another. The film is taken to be this form of the crystal, though it may grow in another, or be amorphous.", "method": "Plane-wave PAW DFT. rev-vdW-DF2 made the structures and vibrations, from starts that learned potentials proposed, and r²SCAN+rVV10, optB88-vdW and RPBE are single points on those structures. optB88-vdW is close kin to rev-vdW-DF2, so their agreement shows little, and RPBE has no dispersion, so it binds large fragments too weakly. A star marks what is adsorbed. Each fragment is alone in its cell on a clean face, where a film that grows is crowded and rough. Energies are electronic, with no zero-point energy unless they say so. The slab is W24Si60, with its lowest 48 atoms held, in a cell of 1.24 nm² by 25 Å, with a dipole correction. Its k-mesh is 2×2 shifted for structures and 3×3 for energies, which are extrapolated from a Gaussian smearing of 0.2 eV. Each energy had a search for lower electronic states. rev-vdW-DF2's also tested for a magnet, and the other methods have spin only where it found one. Free molecules and solids were relaxed in rev-vdW-DF2 too, in cells and meshes of their own, and each method has one cutoff for them and the slab. Atoms count as bonded within 1.22 times the sum of their covalent radii plus 0.1 Å, and hollows of different stacking aren't told apart. Wavenumbers are with the slab held still, so by the reduced mass the stretch of a bond to one of its atoms is too low, by up to about half where that atom is much the lighter.", "search": "The learned potential PET-MAD relaxed 32 starts, which were made by docking it at random sites. It then tried 16 changes to the lowest. Another learned potential relaxed 96 more starts. DFT relaxed 3 of the proposed structures.", "known_errors": ["Against 9 binding energies of H, O and small molecules on Ru, Rh and Ir, derived from measurements, the mean absolute error was 0.33 eV (29% of the mean size) in rev-vdW-DF2, 0.49 (43%) in r²SCAN+rVV10, 0.33 (29%) in optB88-vdW and 0.29 (25%) in RPBE. In rev-vdW-DF2, all of them were too strong. RPBE's error is mostly that of NH₃ and two alkanes, which it binds too weakly or not at all. In rev-vdW-DF2, 7 differences between them of over 0.2 eV (0.61 on average) were 25% off, and 100% had the right sign. So rev-vdW-DF2 missed our pass mark (0.2 eV and 25%, with differences under 50% off and 85% right in sign). Trends between faces are barely tested. No measured case had a halogen, a precursor or a large ligand, or was on Mo or a compound.", "A random 75 early fragments were searched again, about three times as hard and from another seed. In rev-vdW-DF2 that found a state over 0.1 eV lower (3% of a mean formation energy) in 6 of them, by at most 0.8 eV. The larger ones among them had had about 50 to 65 starts on PET-MAD, where later ones have 112."], "first_starts_that_became_something_else_on_PET-MAD": {"SiH2* + H*": 7}, "formation_energy_eV": {"reaction": "SiH4(g) → SiH3* + 0.5 H2(g)", "rev-vdW-DF2": -0.83, "r²SCAN+rVV10": -0.9, "optB88-vdW": -0.84, "RPBE": -0.55, "range": "0.35 eV, 45% of their mean size (0.07 eV without RPBE)", "signs": "agree"}, "in_rev-vdW-DF2": {"bonded": "Si to 1 Si", "bonds_to_the_slab_Å": {"Si1–Si(s)": [2.35]}, "own_bonds_Å": {"Si1–H2": 1.5, "Si1–H3": 1.5, "Si1–H4": 1.5}, "bader_charge_e": 0.06, "bader_charges_e": {"Si1": 1.99, "H2": -0.64, "H3": -0.65, "H4": -0.65}, "work_function_eV": {"clean": 4.63, "with_it": 4.64}, "largest_move_of_a_slab_atom_Å": 0.11, "wavenumbers_cm-1": "53 59 108 282 469 479 829 905 906 2126 2140 2144", "structure_Å": "Si1 0.00 0.00 2.45; H2 -0.60 1.30 2.87; H3 1.41 -0.05 2.95; H4 -0.78 -1.13 3.06; Si(s) 0.02 -0.10 0.10"}, "doubts": ["Some of these results are doubtful; see the notes after them."], "notes_on_the_results": {"doubts": ["In DFT 2 of its 3 starts didn't stay whole, and the lowest of those became SiH2* + H*, so this minimum may be a high and short-lived one, whose energy is no guide to how strongly the face binds it."]}, "run_times": ["a search for a fragment's poses with the learned potential PET-MAD (88 atoms): 167 s on 16 vCPUs (AMD EPYC).", "relaxations with a learned potential, and not DFT (88 atoms): 12 s on one shared H100.", "rev-vdW-DF2 relaxation of a slab, 4 runs (84 to 88 atoms): 26 to 148 s each on 16 vCPUs (AMD EPYC).", "rev-vdW-DF2 single point on a slab, with a search for lower electronic states, 3 runs (84 to 88 atoms): 16 to 254 s each on 16 vCPUs (AMD EPYC).", "r²SCAN+rVV10 single point on a slab, with a search for lower electronic states, 2 runs (84 to 88 atoms): 82 to 112 s each on 16 vCPUs (AMD EPYC).", "optB88-vdW single point on a slab, with a search for lower electronic states, 2 runs (84 to 88 atoms): 29 to 61 s each on 16 vCPUs (AMD EPYC).", "RPBE single point on a slab, with a search for lower electronic states, 2 runs (84 to 88 atoms): 19 to 38 s each on 16 vCPUs (AMD EPYC).", "rev-vdW-DF2 force constants of an adsorbate by finite differences in the DFT code (88 atoms): 370 s on 16 vCPUs (AMD EPYC)."]}